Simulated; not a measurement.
{"formula": "NaCa2AcS4", "space_group": "P2/m", "property": "band gap", "method": {"name": "HSE06, without phonons or spin–orbit coupling, but for the values that name the coupling", "program": "dft", "known_error": "In our tests on 150 semiconductors to which it gave 1 to 4 eV, HSE06 missed the measured gap by 0.3 eV on average, and was up to about 1 eV too narrow in ionic ones."}, "notes": ["The change that spin–orbit coupling makes to the gap is from HSE06 made self-consistent with it."], "values": {"band_gap_eV": 2.72, "gap_type": "direct", "valence_top_at": "Γ", "conduction_bottom_at": "Γ", "least_direct_gap_eV": 2.72, "band_gap_with_spin_orbit_eV": 2.71, "least_direct_gap_with_spin_orbit_eV": 2.71}, "structure": {"cell": {"a": 7.019, "b": 4.163, "c": 7.166, "beta": 108.76}, "sites": [["Na", "1a", 0, 0, 0], ["Ca", "1f", 0, 0.5, 0.5], ["Ca", "1g", 0.5, 0, 0.5], ["Ac", "1e", 0.5, 0.5, 0], ["S", "2m", 0.2441, 0, 0.7391], ["S", "2n", 0.2566, 0.5, 0.2652]], "relaxed_in": "r²SCAN+rVV10", "starting_structure": "a calculated one from the Alexandria database"}, "ground_state": {"method": "r²SCAN+rVV10", "program": "dft", "energy_above_hull_meV_per_atom": 27, "band_gap_eV": 2.15, "band_gap_with_spin_orbit_eV": 2.15, "magnetic_order": "none"}, "run_times": {"this_property": ["HSE06 single point with band energies (8 atoms, 54 k-points, bands at 4 k-points): 24 s on 16 vCPUs (Intel Xeon).", "HSE06 single point (8 atoms, 16 k-points): 11 s on 16 vCPUs (Intel Xeon).", "HSE06+SOC single point (8 atoms, 16 k-points): 2.1 min on 16 vCPUs (Intel Xeon).", "Together these used 43 vCPU-minutes."]}}